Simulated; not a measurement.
{"formula": "BaSrPt2", "space_group": "P-6m2", "property": "orbital make-up of the electronic states", "method": {"name": "r²SCAN, with Löwdin's projections of the states", "program": "our DFT code", "known_error": "In our tests on 61 crystals, our DFT code and VASP agreed within 0.05 eV on a centre and 1 point on a share nine times in ten, but another choice of orbitals often changes a share by 10 to 60% of itself, and typically moves a centre by 0.1 eV, or by 0.3 for an early metal's d and 0.7 for a metal's p."}, "notes": ["Our DFT code projects the states on free atoms' orbitals, made orthogonal by Löwdin's method, and our own script averages over energy, so counts and shares are approximate.", "A shell's centre is the mean energy of the middle 80% of its filled states, over all its element's atoms, and its marks are the means around their 10% and 90% points. Its count includes its share of the bonds, so a formally empty shell has one too.", "Energies are from the Fermi level, and states are counted down to −12 eV, or −17 for Ba 5p. A shell may have gaps between its marks, so its centre is a mean and needn't be a level. Weight in a distant band can pull a mark far out, and the centre too.", "Densities of states are of both spins, and are converged to about 5%, except beside narrow peaks and in dips. Those at the Fermi level are averaged over about 0.1 eV, so beside a steep edge they take in its tail.", "The rest of the states lies in shells that aren't named, such as most elements' outer s, or in no orbital, as between the atoms. Most metals' empty p shells aren't projected on, so their neighbours' counts and shares take in part of that weight.", "The empty d shells of Ba and Sr are projected on for the shares, and not for the counts.", "The d shells of Ba and Sr are wide enough to take in part of the neighbours' states, so their weight at the Fermi level can be too high.", "These states are calculated without spin–orbit coupling, which would split Ba 5p and Pt 5d."], "values": {"filled_shells": {"Ba 5p": {"electrons_per_atom": 6.0, "centre_eV": -13.72, "lower_mark_eV": -13.8, "upper_mark_eV": -13.2}, "Pt 5d": {"electrons_per_atom": 9.4, "centre_eV": -2.88, "lower_mark_eV": -3.9, "upper_mark_eV": -1.6}}, "states_at_the_fermi_level_per_eV_per_atom": 0.23, "mean_states_per_eV_per_atom_in_ranges_from_the_fermi_level": {"−1.5 to 0 eV": 0.45, "−0.3 to 0 eV": null, "0 to 0.3 eV": 0.61, "0 to 1.5 eV": 0.57}, "shares_at_the_fermi_level_percent": {"Ba 5d": 29, "Sr 4d": 21, "Pt 5d": 13, "the rest": 37}, "states_at_the_fermi_level_per_eV_per_atom_of_its_element": {"Ba 5d": 0.27, "Sr 4d": 0.19, "Pt 5d": 0.058}}, "structure": {"cell": {"a": 4.965, "c": 5.442}, "sites": [["Ba", "1a", 0, 0, 0], ["Sr", "1d", "1/3", "2/3", 0.5], ["Pt", "2i", "2/3", "1/3", 0.2519]], "relaxed_in": "r²SCAN", "starting_structure": "a calculated one from the Open Quantum Materials Database"}, "ground_state": {"method": "r²SCAN", "program": "our DFT code", "energy_above_hull_meV_per_atom": 16, "magnetic_order": "none"}, "notes_on_the_results": {"notes": ["No value is given for the mean density of states from −0.3 to 0 eV, since the k-mesh may be too coarse for it.", "Within 1.5 eV of the Fermi level the density of states, per eV and atom and averaged over about 0.1 eV, is highest (1.08) at −1.15 eV."]}, "run_times": {"this_property": ["Our DFT code, r²SCAN single point with density of states, 2 runs (4 atoms, 448 k-points, 2,700-point k-mesh for the density of states): 31 s each on 4 vCPUs (AMD EPYC).", "Of these, the runs added for the analysis of the shells (methods run: r²SCAN) used 2.1 vCPU-minutes.", "Of these, the runs added for the analysis of the Fermi level (methods run: r²SCAN) used 2.1 vCPU-minutes.", "A calculation may also rest on runs that weren't added for it."]}}